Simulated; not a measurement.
{"formula": "Cd2FeGeO4", "space_group": "P1", "property": "lattice thermal conductivity", "of": {"temperature_K": 600}, "method": {"name": "the phonons' Boltzmann equation with three-phonon, four-phonon and isotope scattering but none by spins, and wave-like tunnelling between branches, on forces from r²SCAN+U", "program": "The DFT code, phono3py 4.13 and FourPhonon 1.3, with our own scripts for the force constants", "known_error": "In our tests near 300 K, some in PBEsol, crystals that were too anharmonic for this method or had imaginary modes came out at 0.3 to 4 times the measured value."}, "notes": ["The crystal is taken as perfectly ordered, and any mixing of its elements on one kind of site, as in a solid solution, would usually lower the conductivity, and greatly if their masses differ widely.", "The forces are those of the antiferromagnetic state that was calculated, at 0 K. Heat that the spins carry is left out, and so is their scattering of phonons. That scattering would lower the lattice's part, above all where the spins are disordered. In our test at 300 K, MnF₂, MnO and MnTe, and NiO and Fe₂O₃ with a U, came out at 0.7 to 1.4 times their measured conductivities, but Cr₂O₃ at 3.4 times.", "An element's sites are numbered in the order in which the structure lists them.", "Wavevectors q are in the reciprocal axes of the conventional cell.", "The remaining notes are on the crystal's structure and ground state.", "In our tests on oxides, the gap in r²SCAN with a U missed measured ones by 0.5 eV on average, and was about as often too wide as too narrow.", "r²SCAN+U can choose the wrong magnetic order, or give one to a crystal that really has none."], "caution": "Some of these results are doubtful; see the notes after them.", "structure": {"cell": {"a": 5.121, "b": 5.21, "c": 5.386, "alpha": 64.24, "beta": 65.43, "gamma": 61.68}, "sites": [["Cd", "1a", 0, 0, 0], ["Cd", "1a", 0.213, 0.2182, 0.2254], ["Fe", "1a", 0.8024, 0.6492, 0.8142], ["Ge", "1a", 0.5069, 0.4673, 0.5311], ["O", "1a", 0.1727, 0.4789, 0.4968], ["O", "1a", 0.4034, 0.6246, 0.8064], ["O", "1a", 0.6597, 0.7136, 0.2064], ["O", "1a", 0.7823, 0.1005, 0.6288]], "relaxed_in": "r²SCAN+U (U = 2.5 eV on Fe)", "starting_structure": "a calculated one from the Alexandria database"}, "values": {"conductivity_W_per_m_K": null}, "ground_state": {"method": "r²SCAN+U", "program": "dft", "energy_above_hull_meV_per_atom": 158, "magnetic_order": "antiferromagnetic"}, "notes_on_the_results": {"notes": ["The conductivity isn't settled, since at 600 K the calculated widths of its phonons are on average 16.6% of their frequencies, counting none as over 100%, and we trust this perturbation theory only up to 8%. The fitted force constants give no imaginary phonon.", "The solution itself came to 0.87 W/(m K), as a mean over directions. That and the figures below may be far off, and count as no values. In our tests, crystals that were too anharmonic mostly came out at 0.4 to 0.9 times their measured conductivities, but CuI at 4 times. The force constants were fitted to the forces in 142 randomly displaced supercells, with Born charges found by perturbation theory with PBEsol+U, on the crystal as relaxed in that, with a U of 3.5 eV on Fe.", "By direction, the solution came to 0.92 W/(m K) along a, 0.89 along b and 0.92 along c, and its principal values are 0.81, 0.84 and 0.97. The lowest lies 15° from the normal to a and c.", "The heat capacity is 2.85 MJ/(m³ K). In displacements as large as classical thermal motion's, the cubic forces are 27% of the harmonic ones. The strongest bonds set that figure, which says little of a loosely held atom. Over all the modes, most of which carry little heat, the phonons' widths are on average 16.6% of their frequencies. Four-phonon collisions make 28% of the scattering of those that carry the heat.", "Half of the heat is carried by phonons below 39 cm⁻¹, and nine tenths below 189, in a spectrum that reaches 734 and whose widest gap runs from 452 to 653. Half is carried by free paths of over 4.6 nm, in modes that hold 0.50% of the heat capacity. Half is carried by phonons that are faster than 2.2 km/s, and half by those that live longer than 1.7 ps. These medians follow whichever modes still carry the heat, so more scattering can raise them.", "By frequency, in steps of 50 cm⁻¹ from zero, the shares of the heat are 60, 17, 9, 5, 2, 1, 2 and 2%, with 3% above 400. By branch, counted from the lowest at each wavevector, the first 6 carry 25, 26, 21, 2, 2 and 2%, and the other 18 together 22%.", "These are the 8 modes with the largest shares of the heat on this mesh of 1,331 wavevectors, each with its number of equivalent wavevectors, its frequency, speed and lifetime, and their joint share: branch 3 at q = (1/11, 0, 0), ×2, 32 cm⁻¹, 4.5 km/s, 5.5 ps, 3.0%; branch 1 at q = (0, 1/11, 0), ×2, 15 cm⁻¹, 2.5 km/s, 16 ps, 2.6%; branch 1 at q = (1/11, 0, 1/11), ×2, 20 cm⁻¹, 2.9 km/s, 11 ps, 2.5%; branch 2 at q = (0, 0, 1/11), ×2, 17 cm⁻¹, 2.5 km/s, 14 ps, 2.4%; branch 3 at q = (1/11, 1/11, 1/11), ×2, 39 cm⁻¹, 5.2 km/s, 3.2 ps, 2.4%; branch 3 at q = (1/11, 0, 1/11), ×2, 35 cm⁻¹, 4.3 km/s, 4.4 ps, 2.1%; branch 3 at q = (0, 0, 1/11), ×2, 31 cm⁻¹, 4.5 km/s, 3.9 ps, 2.0%; branch 2 at q = (1/11, 0, 0), ×2, 16 cm⁻¹, 2.5 km/s, 9.6 ps, 1.6%. The modes nearest Γ also stand for the longer waves that the mesh misses, so their shares, and those of the lowest frequencies, depend on the mesh. The four-phonon rates are sampled at random, so the lifetime and share of a mode that is scattered mostly that way can be far off.", "It would be 19% higher without four-phonon scattering, the same with one isotope of each element, and the same by relaxation times, which treat every collision as resisting the flow. Tunnelling between modes gives 57% of it, or 0.49 W/(m K), which is left out of the shares of the heat above. Our own correction for the longest sound waves, which phono3py's mesh samples poorly, gives 7% of the conductivity. In grains of 100 nm, whose walls scatter every phonon, it is 0.84 W/(m K), or 97% as much. That includes 0.49 W/(m K) of tunnelling, which was calculated again with the walls' scattering added to the modes' widths. Of the heat in those grains, tunnelling aside, half is carried below 42 cm⁻¹ and nine tenths below 202, and the lowest three branches carry 70%. With tunnelling, the conductivity within such a grain is 0.88 W/(m K) along a, 0.86 along b and 0.89 along c. Tunnelling isn't calculated again for the mean values without four-phonon scattering and with one isotope of each element, but is held at 0.49 W/(m K).", "By the fitted force constants, the lowest optical mode at Γ is 71 cm⁻¹, with 84% of its kinetic energy on Cd (70% on Cd1 and 14% on Cd2); and the lowest mode of the waves that double the cell, at q = (0, 1/2, 1/2), is 35 cm⁻¹, with 90% of its kinetic energy on Cd (65% on Cd1 and 25% on Cd2). Under 40 cm⁻¹ the fit can be off by tens of cm⁻¹, and can hide a weak instability. A mode can be low because its atoms are heavy, so these shares needn't show which atom is held most loosely.", "At 600 K its phonons are strongly damped. Heat then also shifts their frequencies, which is left out, and can change the value by a third or more.", "A separate calculation of its harmonic spectrum, by frozen waves, found no imaginary mode at its own wavevectors."]}, "run_times": {"this_property": ["Drawing of randomly displaced supercells: 3 s on 4 vCPUs (AMD EPYC).", "r²SCAN+U single point, 146 runs (spin-polarised): from 29 s (48 atoms, 2×2×2 k-mesh) to 9.3 min (80 atoms, 12 k-points) on 16 vCPUs, summing to 4.4 h.", "PBEsol+U single point, 4 runs (16 atoms, spin-polarised): from 25 s (24 k-points, light settings) to 60 s (48 k-points) on 4 vCPUs (Intel Xeon), summing to 2.6 min.", "PBEsol+U single point, 2 runs (16 atoms, spin-polarised): 39 s (192 k-points) and 1.8 min (196 k-points) on 16 vCPUs (Intel Xeon).", "PBEsol+U search for the lowest filling of the orbitals, 2 runs (16 atoms, 18 k-points, spin-polarised, light settings): 28 to 55 s each on 4 vCPUs (Intel Xeon).", "PBEsol+U relaxation (16 atoms, 90 k-points, spin-polarised, 8 steps): 37 s on 16 vCPUs (Intel Xeon).", "PBEsol+U single point with band energies, 2 runs (16 atoms, 196 k-points, spin-polarised): 24 s (bands at 29 k-points) and 2.9 min (bands at 305 k-points) on 16 vCPUs.", "PBEsol+U DFPT permittivity and Born charges with their ground state (16 atoms, 108 k-points, further k-points of its own for the field's response, spin-polarised): 3.9 min on 16 vCPUs (Intel Xeon).", "phono3py and FourPhonon, phonon Boltzmann transport with three-phonon scattering and randomly sampled four-phonon processes, after a fit of force constants to given forces (8 atoms, 1,331 three-phonon q-points): 12 min on 16 vCPUs (Intel Xeon).", "Together these used 77 vCPU-hours."]}}